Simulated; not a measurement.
{"formula": "Ba2V2OSe2F2", "space_group": "I4/mmm", "property": "electronic permittivity and Born charges", "method": {"name": "HSE06 perturbation theory, with the ions held, on the structure from r²SCAN, in its magnetic order", "program": "dft", "known_error": "In our tests of HSE06 on 15 magnetic insulators, beside four in which it gave no value or didn't finish, the electronic permittivity was typically 6% from the measured one, and no crystal's mean error was much over 10%, except in two compounds of Eu, whose values were 20 and 51% too high."}, "notes": ["The indices and the reflectance, at normal incidence, hold well below the gap and above the vibrations, and the polarisability is by Clausius and Mossotti's relation. A single permittivity is a mean over directions, and the single index and the reflectance follow from the mean electronic permittivity. The principal indices are listed lowest first, and the birefringence is their spread.", "Tensors have x along a and y in the plane of a and b, and a Born tensor is that of the atom at its site's listed position, with a row for each direction of the field.", "The structure's stability wasn't tested in HSE06.", "The remaining notes are on the crystal's structure and ground state.", "r²SCAN can choose the wrong magnetic order, or give one to a crystal that really has none."], "caution": "Some of these results are doubtful; see the notes after them.", "values": {"electronic_permittivity": 4.71, "refractive_index": 2.17, "principal_refractive_indices": [1.994, 2.254, 2.254], "birefringence": 0.26, "reflectance_below_the_gap": 0.136, "electronic_polarisability_Å3_per_formula_unit": 22.7, "electronic_permittivity_tensor": [[5.08, 0, 0], [0, 5.08, 0], [0, 0, 3.97]], "born_charges_e": [{"site": "Ba", "mean": 2.92, "tensor": [[2.66, 0, 0], [0, 2.66, 0], [0, 0, 3.44]]}, {"site": "V", "mean": 1.59, "tensor": [[2.0, 0, 0], [0, 2.27, 0], [0, 0, 0.5]]}, {"site": "O", "mean": -2.23, "tensor": [[-2.93, 0, 0], [0, -2.93, 0], [0, 0, -0.81]]}, {"site": "Se", "mean": -1.72, "tensor": [[-1.96, 0, 0], [0, -1.96, 0], [0, 0, -1.23]]}, {"site": "F", "mean": -1.68, "tensor": [[-1.37, 0, 0], [0, -1.37, 0], [0, 0, -2.3]]}]}, "structure": {"cell": {"a": 4.222, "c": 19.277}, "sites": [["Ba", "4e", 0, 0, 0.1686], ["V", "4c", 0, 0.5, 0], ["O", "2a", 0, 0, 0], ["Se", "4e", 0, 0, 0.4113], ["F", "4d", 0, 0.5, 0.25]], "relaxed_in": "r²SCAN", "starting_structure": "a calculated one from the Open Quantum Materials Database"}, "ground_state": {"method": "r²SCAN", "program": "dft", "energy_above_hull_meV_per_atom": 2, "magnetic_order": "antiferromagnetic"}, "notes_on_the_results": {"notes": ["Where the gap without exact exchange is narrow or closed, as it is here, HSE06's electronic permittivity can be far off.", "The remaining notes are on the crystal's structure and ground state.", "Without a U, the gap in r²SCAN of a compound with moments on an open d shell can be several times too narrow."]}, "run_times": {"this_property": ["HSE06 single point (9 atoms, 75 k-points, spin-polarised): 47 s on 16 vCPUs (Intel Xeon).", "HSE06 DFPT permittivity and Born charges with their ground state (9 atoms, 75 k-points, further k-points of its own for the field's response, spin-polarised): 6.9 min on 32 vCPUs (Intel Xeon).", "Together these used 3.9 vCPU-hours."]}}